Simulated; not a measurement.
{"formula": "LuCo(CO3)2", "space_group": "R-3", "property": "electric field gradients and quadrupole couplings", "method": {"name": "r²SCAN+U (U = 2.3 eV on Co)", "program": "dft", "known_error": "In our tests on 74 crystals, none a known magnet or with a U, 83 quadrupole couplings lay typically 10% from the measured ones, but small ones can be far off, and in four salts with nearly degenerate d orbitals Fe's Mössbauer splittings were mostly 1.6 to 3 times too large."}, "notes": ["The gradients are for atoms at rest. Vzz is the tensor's principal value of largest size. A coupling is the size of eQVzz/h, for the isotope's tabulated quadrupole moment Q (Stone, IAEA, INDC(NDS)-0833, 2021).", "Spin–orbit coupling is left out, which can move the gradients at and beside Lu. In our tests it moved some heavy elements' by next to nothing, and Bi's in Bi₂Se₃ by over half.", "The gradients are those of the magnetic state, whose order, uneven filling of the orbitals or slight distortion can give a site a gradient or an asymmetry that the structure's symmetry forbids. Where it makes a site's atoms differ, the largest is given. An NQR line leaves out the hyperfine field of that order, which would split it.", "The remaining notes are on the crystal's structure and ground state.", "In our tests on oxides, the gap in r²SCAN with a U missed measured ones by 0.5 eV on average, and was about as often too wide as too narrow.", "r²SCAN+U can choose the wrong magnetic order, or give one to a crystal that really has none."], "caution": "Some of these results are doubtful; see the notes after them.", "values": {"sites": {"Lu": {"Vzz_1e21_V_per_m2": -4.3, "asymmetry": 0.0, "isotope": "175Lu", "quadrupole_coupling_size_MHz": 363, "highest_NQR_line_MHz": 77.8}, "Co": {"Vzz_1e21_V_per_m2": 0.015, "asymmetry": 0.66, "Vzz_axis": "at 32° to its shortest bond (to O)", "isotope": "59Co", "quadrupole_coupling_size_MHz": 0.153, "highest_NQR_line_MHz": 0.031}, "C": {"Vzz_1e21_V_per_m2": 2.74, "asymmetry": 0.0}, "O": {"Vzz_1e21_V_per_m2": 12.2, "asymmetry": 0.89, "isotope": "17O", "quadrupole_coupling_size_MHz": 7.56, "highest_NQR_line_MHz": 2.04}}}, "structure": {"cell": {"a": 4.889, "c": 15.533}, "sites": [["Lu", "3a", 0, 0, 0], ["Co", "3b", 0, 0, 0.5], ["C", "6c", 0, 0, 0.2502], ["O", "18f", 0.0032, 0.2646, 0.7495]], "relaxed_in": "r²SCAN+U (U = 2.3 eV on Co)", "starting_structure": "a calculated one from the Alexandria database"}, "ground_state": {"method": "r²SCAN+U", "program": "dft", "energy_above_hull_meV_per_atom": 142, "magnetic_order": "antiferromagnetic"}, "notes_on_the_results": {"notes": ["By Löwdin's projections, Co's d orbitals hold 7.93 electrons, and dxy + dx²−y² − (dxz + dyz)/2 − dz² is +0.01, with z along the axis of Vzz. These counts move charge from anions to cations, so they compare only between sites with like neighbours, and to about 0.03 electron. A positive imbalance makes Vzz more positive, but uneven p orbitals, which aren't counted, often outweigh it.", "Where the asymmetry is near 1, Vzz's sign and axis say little."]}, "run_times": {"this_property": ["r²SCAN+U single point with electric field gradients (20 atoms, 256 k-points, spin-polarised): 58 s on 16 vCPUs (Intel Xeon).", "r²SCAN+U single point (20 atoms, 256 k-points, spin-polarised): 47 s on 16 vCPUs (Intel Xeon).", "Together these used 28 vCPU-minutes."]}}